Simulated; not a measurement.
{"material": "amorphous W₇₆Ni₂₄", "nominal_atomic_percent": {"Ni": 24.0, "W": 76.0}, "how_its_cells_were_made": "The learned potential PET-MAD-S 1.6 cooled 6 melts of about 100 atoms (starting temperature 2700 to 2900 K) at 21 to 23 K/ps, with its pressure corrected to DFT's, to 45% of their starting temperature, and then to 300 K in a few ps. VASP, in r²SCAN at one k-point, without spin, then relaxed each glass's atoms and volume at 0 K. So fast a quench leaves more disorder than a real glass has, and the composition may really crystallise or unmix.", "cell": "Number 4 of 5. One cell's values scatter about the glass's.", "atoms_in_the_cell": {"Ni": 24, "W": 76}, "structure": {"method": "A learned potential's quench, relaxed in r²SCAN by VASP.", "cubic_cell_side_angstrom": 11.425, "positions_angstrom": {"Ni": [[8.93, 10.98, 11.02], [9.24, 1.42, 1.16], [10.59, 5.42, 10.08], [1.88, 7.26, 4.55], [10.22, 9.93, 4.1], [5.74, 7.31, 10.0], [10.44, 3.35, 0.26], [6.99, 9.21, 11.08], [11.39, 5.83, 3.73], [5.46, 5.43, 11.32], [9.44, 2.33, 4.24], [4.47, 2.09, 5.62], [2.44, 4.91, 4.31], [5.99, 6.69, 7.53], [4.26, 5.51, 8.67], [1.87, 8.7, 9.78], [7.54, 3.95, 4.57], [0.67, 7.13, 11.16], [7.13, 7.04, 0.69], [3.28, 9.25, 6.1], [1.37, 10.68, 6.44], [6.16, 9.05, 8.31], [9.27, 0.53, 5.78], [10.15, 5.62, 7.69]], "W": [[7.07, 2.01, 7.67], [2.66, 2.13, 0.87], [6.81, 1.61, 5.07], [9.51, 4.05, 2.63], [2.81, 3.98, 6.89], [4.65, 1.55, 2.69], [0.31, 3.3, 5.14], [4.31, 9.43, 10.58], [7.77, 4.83, 7.3], [3.19, 10.68, 8.48], [7.29, 2.38, 2.51], [6.28, 10.82, 3.82], [2.01, 1.77, 9.43], [6.4, 8.24, 2.86], [11.05, 9.47, 11.08], [6.52, 11.2, 9.45], [9.37, 5.49, 5.21], [6.6, 5.21, 2.27], [9.08, 0.53, 8.6], [9.37, 7.5, 11.38], [7.65, 1.97, 10.66], [10.96, 1.3, 10.42], [1.17, 9.53, 4.19], [0.54, 3.68, 8.27], [5.6, 8.6, 5.72], [8.82, 6.65, 2.85], [2.03, 8.95, 1.07], [1.05, 4.06, 2.32], [8.69, 9.32, 9.15], [1.99, 6.56, 2.1], [4.51, 1.9, 8.29], [6.34, 4.04, 9.39], [4.36, 6.49, 3.73], [8.23, 4.65, 0.19], [9.35, 3.46, 9.2], [4.68, 7.58, 1.16], [5.41, 4.24, 6.64], [8.69, 0.18, 3.34], [4.57, 0.91, 10.81], [10.68, 7.7, 5.41], [2.46, 2.42, 3.96], [10.81, 5.69, 1.16], [6.69, 6.29, 5.01], [1.93, 11.1, 11.07], [1.36, 8.29, 7.16], [8.09, 6.32, 9.44], [11.01, 10.83, 1.81], [6.79, 0.03, 1.01], [9.35, 2.91, 6.58], [0.81, 5.7, 6.2], [1.62, 6.12, 8.8], [8.26, 8.71, 4.66], [3.71, 8.94, 3.47], [2.26, 1.49, 6.6], [5.0, 3.91, 3.93], [11.09, 8.12, 2.3], [3.63, 6.48, 6.29], [7.61, 10.46, 6.69], [2.07, 0.01, 2.51], [0.22, 0.62, 4.66], [3.65, 3.79, 10.25], [11.24, 1.33, 7.4], [3.51, 11.25, 4.67], [10.78, 7.74, 8.88], [3.9, 8.01, 8.38], [5.64, 3.07, 0.64], [3.16, 6.66, 10.83], [4.37, 10.65, 1.5], [5.15, 11.2, 6.75], [11.37, 1.86, 2.36], [1.36, 4.46, 11.07], [0.39, 10.6, 8.84], [10.27, 9.9, 6.82], [3.7, 4.61, 1.65], [8.65, 9.48, 1.78], [8.27, 7.66, 7.06]]}}, "density": {"method": "The volume that VASP's r²SCAN gave after the learned potential's quench.", "known_error": "Against 31 measured amorphous metals it was 3% high on average, and its root-mean-square error in a change was 9%.", "g_per_cm3": 17.1}, "resistivity": {"method": "Calculated by the Kubo–Greenwood formula, in r²SCAN without spin, by our plane-wave PAW DFT code, at 500 eV on a shifted 3×3×3 mesh. The formula's delta function is broadened to a half-width of 0.1 eV at 1/e of its height. The conductivity is averaged over the axes. The structure is VASP's relaxed one, with no thermal motion, so the temperature enters only by the Fermi function. Spin–orbit coupling, localisation beyond the cell, and a real sample's impurities, voids and surfaces are left out.", "known_error": "It narrowly missed our bar on 93 measured amorphous metals with under 40% of Mn, Fe and Co. It was about 10% low on average, and the root-mean-square error of the logarithm was 26% (32% among films), against 53% for one constant. By a split made afterwards, the 71 that are based on transition metals give 21% against 28%, with 83% of clearly different pairs in the right order, where our bar is 85%. All ten that measure over 300 µΩ cm came out at 0.4 to 0.7 of that. Only one of the 93 held nitrogen, and none was a boride or phosphide of an early transition metal.", "cautions": ["Some of these results are doubtful; see the notes after them."], "at_300_k_microohm_cm": 143.0, "at_other_broadenings_microohm_cm": {"0.05 eV": 155.0, "0.2 eV": 138.0, "0.4 eV": 130.0}, "notes_on_the_results": {"cautions": ["In this cell, Bragg reflections are stronger than in most of our glasses, and such partial order can lower the resistivity.", "In this cell, the program found no broadening at which the conductivity is level at 300 K.", "Among the checked alloys that were calculated at 100 to 200 µΩ cm, one constant did as well as this method (22%), so a small difference from another such alloy may not be real."]}}, "density_of_states": {"method": "Our sums over the same levels, in r²SCAN without spin, by our plane-wave PAW DFT code, each broadened by exp(−x²/s²) with s = 0.15 eV, and counting both spins.", "known_error": "It wasn't checked against measurements. A measured Sommerfeld coefficient is larger than the bare one, by the electrons' coupling to vibrations and spins.", "at_the_fermi_level_per_ev_and_atom": 0.72}, "run_times": ["r²SCAN ground state and Kubo–Greenwood sums in our DFT code (100 atoms): 277 s on 16 vCPUs (AMD EPYC)."]}